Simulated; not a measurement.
{"formula": "Sr(NO3)2", "space_group": "Pa-3", "property": "relaxed structure and ground state", "method": {"name": "vdW-DF3-opt2", "program": "VASP 6.6.1", "in_general": "The crystal is relaxed with density functional theory in VASP, a plane-wave PAW code, using vdW-DF3-opt2, a nonlocal van der Waals functional, with spin. DFT starts from a learned potential's guess (PET-MAD or PET-OMat) where that lies near the starting structure, and from the starting structure too where the guess goes far. A few collinear magnetic orders are tried wherever a moment survives, and the relaxation keeps the starting symmetry unless such an order lowers it. All this is at 0 K, for perfectly ordered crystals, without zero-point energy, spin–orbit coupling or a Hubbard U. VASP gives the energies, forces and stresses, and our own optimiser moves the atoms and the cell, with the stress corrected for the finite cutoff."}, "structure": {"cell": {"a": 7.733}, "sites": [["Sr", "4a", 0, 0, 0], ["N", "8c", 0.3431, 0.3431, 0.3431], ["O", "24d", 0.0239, 0.7282, 0.781]], "relaxed_in": "vdW-DF3-opt2", "starting_structure": "a measured one from the Crystallography Open Database", "before_relaxation": {"space_group": "Pa-3", "cell": {"a": 7.781}, "sites": [["Sr", "4a", 0, 0, 0], ["N", "8c", 0.3451, 0.3451, 0.3451], ["O", "24d", 0.0246, 0.7262, 0.785]]}}, "values": {"volume_Å3_per_atom": 12.85, "density_g_per_cm3": 3.04, "formation_energy_eV_per_atom": -1.257, "band_gap_eV": 3.77, "least_direct_gap_eV": 3.77, "magnetic_order": "none"}, "measured": ["Measured at an unlisted temperature: a = 7.781 Å (Nowotny and Heger, Acta Crystallographica C, 1983; COD 9011344). The relaxed volume is 1.8% smaller. In the measured cell, the relaxed fractional coordinates put every atom within 0.04 Å of its measured place."], "notes_on_the_results": {"notes": ["Relaxed Sr(NO₃)₂: space group Pa-3, 36 atoms in the primitive cell, 12.85 Å³ per atom, 3.04 g/cm³", "Neighbours: Sr has 12 O (6 at 2.71 and 6 at 2.81 Å) [distorted SrO₁₂ cuboctahedron]. N has 3 O at 1.26 Å. O has 1 N at 1.26 Å and 2 Sr at 2.71 and 2.81 Å.", "Formation energy: −1.257 eV per atom, from fcc Sr (space group Fm-3m), N₂ molecules and O₂ molecules.", "Magnetism: no moments survive from a start with parallel spins.", "Band gap (vdW-DF3-opt2): 3.77 eV, direct, at Γ."]}, "run_times": {"this_calculation": ["The learned potential PET-MAD, first guess at the structure, which DFT may not use (36 atoms): 12 s on 4 vCPUs (Intel Xeon).", "VASP, vdW-DF3-opt2 single point, 2 runs (36 atoms): 1.8 min (54 k-points) and 1.8 min (3×3×3 k-mesh, spin-polarised, light settings) on 32 vCPUs (Intel Xeon).", "The learned potential PET-OMat, finite-difference Hessian to precondition DFT's relaxation (36 atoms): 11 s on 4 vCPUs (AMD EPYC).", "VASP, vdW-DF3-opt2 relaxation (36 atoms, 3×3×3 k-mesh, 4 steps): 3.0 min on 32 vCPUs (AMD EPYC).", "VASP, vdW-DF3-opt2 single point with band energies (36 atoms, 3×3×3 k-mesh, bands at 24 k-points): 2.9 min on 32 vCPUs (Intel Xeon).", "Together these used 5.1 vCPU-hours."]}}